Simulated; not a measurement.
{"material": "amorphous SiO₂/largely crystalline HfO₂ with an oxide layer of 75% Sn and 25% Sr", "family": "dipole layers between amorphous silica and largely crystalline hafnia", "design": {"dopant": "Sr", "codopant": "Sn", "share": 75}, "added_cations_1e14_per_cm2": {"Sn": 5.44, "Sr": 1.81}, "method": "Learned potentials made this structure. NEP89 quenched the two films, and PET-MAD relaxed them, and then, with every mass set to 25 u, melted the middle of the stack at 5000 K, held it at 3200 K for 4.5 ps, cooled it to 1400 K in 9 ps and then to 100 K, and relaxed it. r²SCAN at 500 eV (PAW, Γ point, dipole correction) then relaxed it for up to 12 steps, towards 0.12 eV/Å. Atoms tagged 0 stayed where the potentials put them, and those tagged 2 moved as one body. The undoped stacks' and crystalline oxides' values were calculated beforehand in the DFT code, with the same PAW files. A threshold shift is the vacuum step of a blank, which is the same stack with a layer of HfO₂, less this stack's.", "check_against_measurements": "This method missed its check: for six elements, differences between mean shifts were 0.32 V off, where 0.25 was allowed and predicting no change gives 0.44. That supports a large change's direction, and not its size. The other quantities are unchecked. No measured shift was compared for Sn. Measured with Sr alone, in other stacks: the most negative of five caps of unknown dose (Kirsch et al., Applied Physics Letters, 2008), whose shifts were 0.25 to 0.6 V in size (Sivasubramani et al., VLSI Symposium 2007).", "limits": "There is no silicon channel, gate metal or fixed charge, and the layer was put at the interface by hand. The potentials have no explicit long-range electrostatics. PET-MAD's energies favour large dipoles more than r²SCAN's do, so it probably exaggerates differences between layers. The slab's free faces can set its gap. The melt's height is fixed by an assumed volume for each oxide, which the added thickness mostly repeats.", "note": "This is one small glass. Its step scatters from glass to glass by 0.6 to 1.2 V, depending on the layer, so only the mean of many is a prediction. A state's shares are as the DFT code divides it among the atoms, and another division would give other shares.", "zero_of_the_shifts": "The blank only adds HfO₂ to HfO₂, which should shift nothing, yet its vacuum step lies 0.26 ± 0.05 V from that of the stack with no layer, for an unknown cause. So the zero of these shifts is unsure by about that much, and those from the blank were mostly more negative than the measured ones.", "threshold_shift_of_all_cells_V": {"mean": -0.288, "standard_error": 0.073, "cells": 123, "mean_from_the_stack_with_no_layer": -0.022}, "r2SCAN": {"vacuum_step_hafnia_less_silica_eV": -1.387, "slab_gap_eV": 2.239, "highest_filled_state_shares": {"O": 0.95, "Si": 0.0, "Hf": 0.05, "Sr": 0.0, "Sn": 0.0}, "lowest_empty_state_shares": {"O": 0.61, "Si": 0.01, "Hf": 0.04, "Sr": 0.01, "Sn": 0.32}, "threshold_shift_V": -0.438, "largest_force_left_eV_per_angstrom": 0.104, "dopants": {"Sn": {"effective_coordination_number": 4.41, "oxygen_bond_angstrom": 1.983, "share_of_its_oxygens_on_Si": 0.48, "share_of_its_oxygens_on_Hf": 0.43}, "Sr": {"effective_coordination_number": 5.19, "oxygen_bond_angstrom": 2.536, "share_of_its_oxygens_on_Si": 0.09, "share_of_its_oxygens_on_Hf": 0.91}}, "Si_O_Si_bridges": 41, "oxygens_on_one_Si": 14, "O_O_bonds": 0}, "structure_from_the_learned_potentials": {"cell_angstrom": [10.5, 10.5, 29.0], "elements": "O Si O O O O O O Si Si O O O Si O O O Si O O Si O O O Si Si O Si Si Si Si O O O O O O Si Si O Si O Si O O O O O Si Si O O O Si O O O Si O O Si O Si O O Si Si O O O O O Hf O O O Hf O O O O O O O O O Hf O Hf O O O O O O O Hf O O O O O Hf O Hf O O O Hf O Hf Hf Hf O O O Hf O Hf Hf O O O Hf Hf O Hf O Hf O O Hf O O O Hf O Hf Hf Hf O Hf O O Sr O Sn Sn O O O Sr O O O Sn O O O Sn O O Sn O Sn O", "tags": "1100001100011111010100011011000110001000100101011100010010010101011010002121112222112222121221221112211112122222121211112112212221221111121221111111111111111111111111", "positions_angstrom": [[10.431, 4.451, 11.803], [0.751, 1.19, 9.173], [7.84, 9.416, 5.554], [8.157, 5.403, 7.343], [1.144, 0.239, 5.8], [3.814, 4.537, 5.541], [6.239, 8.91, 10.247], [6.611, 0.944, 9.675], [5.002, 1.686, 6.076], [2.759, 5.348, 6.503], [5.724, 2.92, 5.33], [3.738, 2.848, 13.828], [4.194, 10.342, 9.353], [3.196, 10.436, 10.64], [9.444, 8.057, 18.209], [3.765, 0.986, 11.713], [7.448, 3.324, 8.851], [10.114, 5.698, 10.858], [1.737, 1.59, 7.922], [3.198, 8.941, 11.276], [8.158, 5.497, 5.715], [0.932, 2.723, 5.602], [3.029, 6.828, 5.922], [9.305, 5.161, 9.588], [9.347, 8.324, 11.576], [9.995, 9.21, 8.606], [9.549, 8.668, 10.04], [0.773, 3.086, 11.538], [6.322, 9.556, 6.12], [4.019, 7.942, 6.538], [8.679, 4.283, 8.393], [5.312, 5.802, 9.896], [9.204, 6.729, 11.741], [1.177, 5.092, 6.402], [6.14, 9.698, 7.737], [0.122, 8.522, 5.557], [0.352, 2.251, 12.875], [4.744, 5.787, 8.4], [5.435, 4.437, 5.784], [9.903, 0.354, 8.655], [5.148, 5.803, 11.52], [5.652, 0.36, 5.459], [0.051, 3.935, 6.18], [3.584, 9.854, 16.141], [9.838, 3.474, 7.575], [4.976, 3.002, 9.961], [8.956, 8.503, 7.593], [1.683, 0.263, 10.138], [9.946, 2.071, 14.195], [6.114, 2.375, 9.03], [4.578, 7.365, 7.974], [5.369, 8.294, 5.706], [9.338, 4.465, 5.226], [6.36, 8.618, 11.807], [8.583, 6.984, 5.315], [2.973, 9.179, 6.447], [0.24, 2.39, 10.153], [1.333, 9.26, 6.404], [5.412, 1.902, 7.621], [3.605, 6.022, 11.927], [9.041, 8.372, 5.971], [1.764, 7.608, 13.62], [1.845, 1.586, 6.303], [5.795, 9.714, 12.84], [5.596, 4.886, 7.347], [0.808, 8.912, 13.804], [5.788, 10.111, 9.236], [3.397, 1.702, 5.893], [0.08, 9.012, 12.339], [3.217, 5.222, 8.086], [0.969, 8.95, 7.961], [6.674, 5.241, 5.086], [6.516, 7.679, 23.488], [2.89, 2.364, 16.478], [10.472, 5.941, 23.861], [1.468, 9.792, 19.641], [7.301, 10.236, 14.04], [9.408, 2.436, 20.279], [2.414, 9.437, 23.908], [5.219, 9.428, 23.858], [2.733, 4.182, 22.084], [0.014, 4.192, 21.898], [6.791, 5.987, 20.07], [7.029, 4.779, 17.814], [2.415, 5.931, 23.902], [7.989, 0.682, 22.097], [6.515, 0.68, 23.484], [7.661, 9.433, 23.914], [0.116, 3.949, 19.754], [0.02, 0.684, 21.901], [10.234, 8.614, 14.974], [10.465, 2.444, 23.852], [2.739, 0.682, 22.093], [3.849, 0.7, 18.364], [5.27, 7.674, 21.899], [7.992, 7.687, 22.103], [2.845, 9.286, 18.416], [4.157, 5.994, 20.076], [0.438, 1.931, 15.505], [5.262, 4.178, 21.892], [2.409, 2.436, 23.903], [9.237, 0.519, 18.161], [5.388, 0.693, 19.803], [9.183, 9.614, 20.335], [3.022, 2.629, 18.593], [0.022, 7.698, 21.908], [6.467, 0.244, 17.932], [7.986, 4.188, 22.091], [3.853, 5.931, 22.375], [7.656, 2.433, 23.903], [9.104, 5.937, 22.387], [1.265, 4.185, 23.481], [5.569, 7.702, 19.819], [5.268, 0.675, 21.897], [4.088, 9.327, 20.163], [5.218, 5.924, 23.853], [8.076, 9.484, 18.719], [6.537, 2.395, 19.566], [0.231, 7.951, 16.799], [8.324, 6.112, 18.542], [5.214, 2.432, 23.85], [1.243, 9.812, 17.014], [1.883, 4.546, 18.74], [1.271, 7.687, 23.491], [1.266, 0.686, 23.486], [1.863, 7.349, 17.801], [3.855, 9.432, 22.38], [7.661, 5.93, 23.912], [9.099, 2.437, 22.378], [4.083, 2.421, 20.289], [10.471, 9.445, 23.872], [3.849, 2.432, 22.373], [9.48, 6.205, 16.535], [1.622, 10.287, 14.001], [4.387, 7.728, 18.092], [3.287, 5.904, 18.183], [1.407, 4.919, 15.298], [6.511, 4.181, 23.48], [10.487, 0.59, 19.783], [9.108, 9.437, 22.392], [2.74, 7.684, 22.096], [5.772, 4.238, 19.77], [4.42, 4.09, 18.28], [9.486, 5.629, 20.069], [7.806, 2.383, 17.442], [0.96, 6.54, 10.48], [1.98, 0.647, 15.715], [5.435, 10.355, 16.318], [7.978, 8.911, 12.264], [6.36, 1.124, 15.13], [9.722, 3.905, 17.894], [6.103, 6.633, 16.136], [6.024, 7.067, 12.13], [2.308, 3.463, 11.387], [5.502, 4.403, 12.229], [3.142, 4.0, 15.223], [8.937, 0.842, 13.959], [3.95, 5.524, 16.199], [6.72, 8.974, 15.508], [2.234, 7.343, 11.726], [9.08, 3.381, 14.779], [6.584, 9.496, 20.112], [4.152, 2.92, 11.8], [7.003, 7.699, 18.22], [10.21, 4.409, 16.049], [1.27, 2.165, 19.349]]}, "structure_after_r2SCAN": {"cell_angstrom": [10.5, 10.5, 29.0], "elements": "O Si O O O O O O Si Si O O O Si O O O Si O O Si O O O Si Si O Si Si Si Si O O O O O O Si Si O Si O Si O O O O O Si Si O O O Si O O O Si O O Si O Si O O Si Si O O O O O Hf O O O Hf O O O O O O O O O Hf O Hf O O O O O O O Hf O O O O O Hf O Hf O O O Hf O Hf Hf Hf O O O Hf O Hf Hf O O O Hf Hf O Hf O Hf O O Hf O O O Hf O Hf Hf Hf O Hf O O Sr O Sn Sn O O O Sr O O O Sn O O O Sn O O Sn O Sn O", "tags": "1100001100011111010100011011000110001000100101011100010010010101011010002121112222112222121221221112211112122222121211112112212221221111121221111111111111111111111111", "positions_angstrom": [[10.45, 4.296, 11.873], [0.78, 1.149, 9.17], [7.84, 9.416, 5.554], [8.157, 5.403, 7.343], [1.144, 0.239, 5.8], [3.814, 4.537, 5.541], [6.245, 8.891, 10.246], [6.581, 0.93, 9.678], [5.002, 1.686, 6.076], [2.759, 5.348, 6.503], [5.724, 2.92, 5.33], [4.275, 2.466, 13.773], [4.174, 10.242, 9.298], [3.184, 10.309, 10.589], [10.031, 7.424, 18.215], [3.794, 0.86, 11.629], [7.448, 3.324, 8.851], [10.148, 5.542, 10.907], [1.737, 1.59, 7.922], [3.178, 8.804, 11.21], [8.158, 5.497, 5.715], [0.932, 2.723, 5.602], [3.029, 6.828, 5.922], [9.307, 5.07, 9.636], [9.406, 8.206, 11.57], [9.995, 9.21, 8.606], [9.648, 8.617, 10.052], [0.839, 2.952, 11.615], [6.322, 9.556, 6.12], [4.019, 7.942, 6.538], [8.679, 4.283, 8.393], [5.401, 5.768, 9.851], [9.249, 6.613, 11.747], [1.177, 5.092, 6.402], [6.14, 9.698, 7.737], [0.122, 8.522, 5.557], [0.409, 1.956, 12.832], [4.744, 5.787, 8.4], [5.435, 4.437, 5.784], [9.903, 0.354, 8.655], [5.268, 5.695, 11.47], [5.652, 0.36, 5.459], [0.051, 3.935, 6.18], [3.941, 9.318, 16.051], [9.838, 3.474, 7.575], [4.954, 2.984, 9.913], [8.956, 8.503, 7.593], [1.672, 0.155, 10.101], [10.196, 1.622, 14.232], [6.124, 2.364, 9.011], [4.578, 7.365, 7.974], [5.369, 8.294, 5.706], [9.338, 4.465, 5.226], [6.406, 8.54, 11.79], [8.583, 6.984, 5.315], [2.973, 9.179, 6.447], [0.368, 2.362, 10.166], [1.333, 9.26, 6.404], [5.412, 1.902, 7.621], [3.715, 5.864, 11.854], [9.041, 8.372, 5.971], [1.807, 7.249, 13.537], [1.845, 1.586, 6.303], [5.85, 9.588, 12.875], [5.596, 4.886, 7.347], [0.904, 8.569, 13.826], [5.777, 10.082, 9.236], [3.397, 1.702, 5.893], [0.111, 8.82, 12.424], [3.217, 5.222, 8.086], [0.969, 8.95, 7.961], [6.674, 5.241, 5.086], [7.126, 7.045, 23.439], [3.327, 1.792, 16.428], [11.082, 5.306, 23.813], [2.094, 9.24, 19.614], [7.383, 10.025, 14.086], [9.997, 1.811, 20.238], [3.024, 8.803, 23.86], [5.829, 8.794, 23.809], [3.343, 3.547, 22.036], [0.623, 3.558, 21.849], [7.399, 5.424, 20.06], [7.552, 4.135, 17.89], [3.025, 5.297, 23.854], [8.598, 0.048, 22.048], [7.124, 0.046, 23.436], [8.27, 8.799, 23.866], [0.685, 3.336, 19.728], [0.629, 0.05, 21.852], [10.476, 8.211, 15.092], [11.074, 1.81, 23.803], [3.348, 0.048, 22.045], [4.525, 0.114, 18.19], [5.879, 7.04, 21.851], [8.601, 7.052, 22.055], [3.36, 8.649, 18.342], [4.764, 5.377, 20.019], [0.81, 1.508, 15.472], [5.872, 3.544, 21.843], [3.018, 1.802, 23.855], [9.794, -0.08, 18.12], [6.006, 0.079, 19.781], [9.789, 8.992, 20.277], [3.588, 2.042, 18.555], [0.631, 7.064, 21.86], [7.052, -0.379, 17.922], [8.595, 3.554, 22.043], [4.463, 5.297, 22.326], [8.266, 1.799, 23.854], [9.713, 5.302, 22.339], [1.875, 3.551, 23.433], [6.157, 7.114, 19.77], [5.878, 0.041, 21.848], [4.681, 8.738, 20.065], [5.828, 5.29, 23.805], [8.659, 8.876, 18.678], [7.091, 1.8, 19.548], [0.727, 7.346, 16.751], [8.892, 5.486, 18.52], [5.824, 1.798, 23.802], [1.666, 9.25, 17.049], [2.448, 3.948, 18.718], [1.881, 7.052, 23.443], [1.875, 0.051, 23.437], [2.418, 6.783, 17.743], [4.464, 8.798, 22.331], [8.27, 5.295, 23.864], [9.708, 1.803, 22.329], [4.602, 1.71, 20.227], [11.08, 8.81, 23.824], [4.459, 1.798, 22.325], [10.003, 5.619, 16.49], [1.813, 9.89, 14.008], [4.953, 7.119, 18.029], [3.839, 5.311, 18.158], [1.884, 4.379, 15.28], [7.121, 3.547, 23.431], [11.052, -0.012, 19.736], [9.717, 8.803, 22.343], [3.349, 7.05, 22.048], [6.382, 3.682, 19.683], [4.965, 3.489, 18.23], [10.062, 5.016, 20.044], [8.339, 1.773, 17.392], [1.0, 6.344, 10.478], [2.306, 0.108, 15.74], [5.705, 10.018, 16.487], [8.028, 8.812, 12.213], [6.574, 0.863, 15.328], [10.232, 3.371, 17.898], [6.532, 6.308, 16.066], [6.106, 6.976, 12.08], [2.374, 3.374, 11.646], [5.639, 4.29, 12.152], [3.614, 3.466, 15.23], [9.185, 0.385, 14.109], [4.465, 4.965, 16.177], [6.928, 8.666, 15.445], [2.326, 7.147, 11.653], [9.374, 2.911, 14.895], [7.192, 8.871, 20.098], [4.25, 2.787, 11.766], [7.576, 7.092, 18.146], [10.71, 3.814, 16.043], [1.81, 1.559, 19.214]]}, "run_times": ["melt and quench of 2 cells with the learned potential PET-MAD, 64 runs (166 atoms): 2,169 to 5,450 s each on 4 vCPUs (AMD EPYC, Intel Xeon).", "r²SCAN relaxation, 127 runs (166 atoms): 110 to 1,096 s each on 16 vCPUs (AMD EPYC, Intel Xeon).", "HSE06 single point, 4 runs (166 atoms): 696 to 1,161 s each on 16 vCPUs (Intel Xeon)."]}